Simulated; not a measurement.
{"formula": "Ti2TaZn3", "space_group": "P4/mmm", "property": "magnetic moments under pressure", "method": {"name": "r²SCAN, from cells of slightly less and more volume with the shape and atoms relaxed, at 0 K", "program": "dft", "known_error": "In our tests of r²SCAN on three strongly magnetic metals, the net moment's fall with pressure was within 12% of the measured one in two of them, but three times too small in YFe₂, and in 29 crystals whose d ln m/d ln V was 1 or more, another meta-GGA found no magnetic order in half, and typically differed by a factor of two in the rest."}, "notes": ["The values leave out spin–orbit coupling.", "The remaining notes are on the crystal's structure and ground state.", "r²SCAN can give a metal moments that are too large, or that the real one lacks, and can choose the wrong order."], "caution": "The crystal's structure or ground state is in some doubt; see the notes after the results.", "values": {"log_moment_slope_with_log_volume": 0.95, "hydrostatic_bulk_modulus_GPa": 132}, "structure": {"cell": {"a": 2.824, "c": 11.648}, "sites": [["Ti", "2g", 0, 0, 0.3341], ["Ta", "1a", 0, 0, 0], ["Zn", "1d", 0.5, 0.5, 0.5], ["Zn", "2h", 0.5, 0.5, 0.1694]], "relaxed_in": "r²SCAN", "starting_structure": "a calculated one from the Alexandria database"}, "ground_state": {"method": "r²SCAN", "program": "dft", "energy_above_hull_meV_per_atom": 46, "magnetic_order": "antiferromagnetic", "kind_of_order_is_decided_in_this_method": false}, "notes_on_the_results": {"notes": ["With 2% less and more volume (steps of 0.02 in ln V), and the shape and atoms relaxed, in the same magnetic order, the pressure changes by +2.76 and −2.53 GPa, which is a bulk modulus of 132 GPa. Each 1% of volume changes a by 0.31% and c by 0.38%.", "The integral of the spin density's size, which is 0.33 μB per atom, changes by −1.81% when squeezed and by +2.00% when stretched, so d ln m/d ln V is 0.95.", "The remaining notes are on the crystal's structure and ground state.", "The magnetic order is undecided, since the lowest states are too close to rank with confidence."]}, "run_times": {"this_property": ["r²SCAN relaxation in a fixed cell, 7 runs (12 atoms, 676 k-points, spin-polarised): from 7 s to 24 s (both of those: 1 step) on 16 vCPUs, summing to 1.8 min."]}}